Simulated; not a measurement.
{"formula": "KNaCe2Br8", "space_group": "P2/m", "property": "electric field gradients and quadrupole couplings", "method": {"name": "r²SCAN+U (U = 1 eV on Ce)", "program": "dft", "known_error": "In our tests on 74 crystals, none a known magnet or with a U, 83 quadrupole couplings lay typically 10% from the measured ones, but small ones can be far off, and in four salts with nearly degenerate d orbitals Fe's Mössbauer splittings were mostly 1.6 to 3 times too large."}, "notes": ["The gradients are for atoms at rest. Vzz is the tensor's principal value of largest size. A coupling is the size of eQVzz/h, for the isotope's tabulated quadrupole moment Q (Stone, IAEA, INDC(NDS)-0833, 2021). A site's number counts its element's sites in the structure's order.", "Spin–orbit coupling is left out, which can move the gradients at and beside Ce. In our tests it moved some heavy elements' by next to nothing, and Bi's in Bi₂Se₃ by over half.", "The gradients are those of the magnetic state, whose order, uneven filling of the orbitals or slight distortion can give a site a gradient or an asymmetry that the structure's symmetry forbids. Where it makes a site's atoms differ, the largest is given. An NQR line leaves out the hyperfine field of that order, which would split it.", "The remaining notes are on the crystal's structure and ground state.", "In our tests on UO₂, CeO₂ and CeF₃, the gap in r²SCAN+U was about 1 to 3 eV too narrow (against the measured gaps in Chen and Kaltsoyannis, J. Phys. Chem. C 126, 11426, 2022; Lukens et al., Chemical Science, 2023; and Itoh et al., Journal of Luminescence, 2009).", "r²SCAN+U can choose the wrong magnetic order, or give one to a crystal that really has none."], "caution": "Some of these results are doubtful; see the notes after them.", "values": {"sites": {"K": {"Vzz_1e21_V_per_m2": 1.08, "asymmetry": 0.57, "isotope": "39K", "quadrupole_coupling_size_MHz": 1.58, "highest_NQR_line_MHz": 0.831}, "Na": {"Vzz_1e21_V_per_m2": 0.75, "asymmetry": 0.26, "isotope": "23Na", "quadrupole_coupling_size_MHz": 1.88, "highest_NQR_line_MHz": 0.95}, "Ce": {"Vzz_1e21_V_per_m2": null}, "Br1": {"Vzz_1e21_V_per_m2": -9.93, "asymmetry": 0.47, "Vzz_axis": "at 87° to its shortest bond (to Ce)", "isotope": "79Br", "quadrupole_coupling_size_MHz": 74.1, "highest_NQR_line_MHz": 38.4}, "Br2": {"Vzz_1e21_V_per_m2": -13.0, "asymmetry": 0.06, "Vzz_axis": "at 88° to its shortest bond (to Ce)", "isotope": "79Br", "quadrupole_coupling_size_MHz": 97.2, "highest_NQR_line_MHz": 48.6}, "Br3": {"Vzz_1e21_V_per_m2": 8.19, "asymmetry": 0.34, "Vzz_axis": "towards a neighbouring Ce", "isotope": "79Br", "quadrupole_coupling_size_MHz": 61.1, "highest_NQR_line_MHz": 31.2}}}, "structure": {"cell": {"a": 6.881, "b": 9.062, "c": 7.198, "beta": 93.05}, "sites": [["K", "1a", 0, 0, 0], ["Na", "1b", 0, 0.5, 0], ["Ce", "2l", 0.5, 0.2547, 0.5], ["Br", "2m", 0.274, 0, 0.6385], ["Br", "2n", 0.2691, 0.5, 0.6518], ["Br", "4o", 0.2508, 0.2689, 0.1695]], "relaxed_in": "r²SCAN+U (U = 1 eV on Ce)", "starting_structure": "a calculated one from the Alexandria database"}, "ground_state": {"method": "r²SCAN+U", "program": "dft", "energy_above_hull_meV_per_atom": 52, "magnetic_order": "antiferromagnetic", "kind_of_order_is_decided_in_this_method": false}, "notes_on_the_results": {"notes": ["In 10²¹ V/m², Vzz comes out as −9.55 (asymmetry 0.86) at Ce. That isn't given as a value, since the f shell may be partly filled, and this calculation can't be relied on for which of its orbitals are filled.", "By Löwdin's projections, Br1's p orbital along the axis of Vzz holds 1.89 electrons, and the two across it 1.78 each on average; Br2's p orbital along the axis of Vzz holds 1.89 electrons, and the two across it 1.77 each on average; Br3's p orbital along the axis of Vzz holds 1.78 electrons, and the two across it 1.89 each on average. These counts move charge from anions to cations, so they compare only between sites with like neighbours, and to about 0.03 electron. In our tests an imbalance of under 0.2 electron followed the gradient poorly.", "Where the asymmetry is near 1, Vzz's sign and axis say little.", "The remaining notes are on the crystal's structure and ground state.", "The magnetic order is undecided, since the lowest states are too close to rank with confidence.", "The gap depends on the order: in r²SCAN+U and on the same k-points, another state, with a net moment of 2.0 μB per formula unit, has a gap that is 0.06 eV narrower.", "The electrons with a U may settle in several states, and this is the lowest that a search found in this cell."]}, "run_times": {"this_property": ["r²SCAN+U single point with electric field gradients (12 atoms, 96 k-points, spin-polarised): 93 s on 16 vCPUs (Intel Xeon).", "r²SCAN+U single point (12 atoms, 96 k-points, spin-polarised): 1.7 min on 16 vCPUs (Intel Xeon).", "Together these used 52 vCPU-minutes."]}}